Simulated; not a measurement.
{"formula": "POF", "space_group": "Pna2_1", "property": "Bader charges", "method": {"name": "r²SCAN+rVV10, with Bader's analysis of the density", "program": "our DFT code", "known_error": "In our tests on over 100 crystals, our DFT code's and VASP's mean charges of an element differed by 0.01 e in the median, and by about 0.3 e at most, in perchlorates, where our DFT code's match a calculation with all the electrons."}, "notes": ["A Bader charge is not an oxidation state: in a salt it's usually smaller, and in an alloy it also counts how the atoms share the space.", "Our own script averages the atoms' charges, and gives any maximum of the density on a bond between two like atoms of a non-metal or metalloid to those atoms.", "The remaining notes are on the crystal's structure and ground state.", "The gap in r²SCAN+rVV10 is typically 20 to 30% too narrow, by our tests."], "caution": "The crystal's structure or ground state is in some doubt; see the notes after the results.", "structure": {"cell": {"a": 4.985, "b": 8.974, "c": 4.238}, "sites": [["P", "4a", 0.2049, 0.0238, 0], ["O", "4a", 0.0604, 0.9326, 0.2807], ["F", "4a", 0.222, 0.1824, 0.1634]], "relaxed_in": "r²SCAN+rVV10", "starting_structure": "a calculated one from the Alexandria database"}, "values": {"mean_charges_e": {"P": 2.38, "O": -1.55, "F": -0.83}, "mean_basin_volumes_Å3": {"P": 14.9, "O": 15.6, "F": 15.8}}, "ground_state": {"method": "r²SCAN+rVV10", "program": "our DFT code", "energy_above_hull_meV_per_atom": 136, "magnetic_order": "none"}, "notes_on_the_results": {"notes": ["The basins leave out 2% of the cell, where the density is under 0.001 electrons per bohr³.", "The remaining notes are on the crystal's structure and ground state.", "The crystal's relaxation moved far from the starting structure."]}, "run_times": {"this_property": ["Our DFT code, r²SCAN+rVV10 single point with Bader charges (12 atoms, 210 k-points): 27 s on 4 vCPUs (AMD EPYC)."]}}